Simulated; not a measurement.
{"formula": "SrTe2", "space_group": "I4/mcm", "property": "lattice thermal conductivity", "of": {"temperature_K": 600}, "method": {"name": "the phonons' Boltzmann equation with three-phonon, four-phonon and isotope scattering, and wave-like tunnelling between branches, on forces from r²SCAN+rVV10", "program": "The DFT code, phono3py 4.13 and FourPhonon 1.3, with our own scripts for the force constants", "known_error": "In our tests near 300 K, some in PBEsol, crystals that were too anharmonic for this method or had imaginary modes came out at 0.3 to 4 times the measured value."}, "notes": ["Wavevectors q are in the reciprocal axes of the conventional cell.", "The values leave out spin–orbit coupling.", "The remaining notes are on the crystal's structure and ground state.", "Without spin–orbit coupling, a narrow gap in r²SCAN+rVV10 of a compound of Sb, Te, Hg or Tl can be too wide as well as too narrow."], "caution": "Some of these results are doubtful; see the notes after them.", "values": {"conductivity_W_per_m_K": null}, "structure": {"cell": {"a": 7.025, "c": 8.377}, "sites": [["Sr", "4a", 0, 0, 0.25], ["Te", "8h", 0.1403, 0.6403, 0]], "relaxed_in": "r²SCAN+rVV10", "starting_structure": "a calculated one, made by putting other elements into a structure from the Materials Project or the Crystallography Open Database and relaxing it with the learned potential PET-OMat"}, "ground_state": {"method": "r²SCAN+rVV10", "program": "dft", "energy_above_hull_meV_per_atom": 13, "magnetic_order": "none"}, "notes_on_the_results": {"notes": ["The conductivity isn't settled, since in displacements as large as thermal motion's at 600 K the cubic forces are 30.5% of the harmonic ones, and we trust force constants of the lattice at rest only up to 30%. Its phonons' widths are on average 5.3% of their frequencies. The fitted force constants give no imaginary phonon.", "The solution itself came to 1.00 W/(m K), as a mean over directions. That and the figures below may be far off, and count as no values. In our tests, crystals that were too anharmonic mostly came out at 0.4 to 0.9 times their measured conductivities, but CuI at 4 times. The force constants were fitted to the forces in 108 randomly displaced supercells, with Born charges found by perturbation theory with r²SCAN.", "By direction, the solution came to 1.06 W/(m K) in the plane of a and b, and 0.89 along c.", "The heat capacity is 1.20 MJ/(m³ K). In displacements as large as classical thermal motion's, the cubic forces are 30% of the harmonic ones. The strongest bonds set that figure, which says little of a loosely held atom. Over all the modes, most of which carry little heat, the phonons' widths are on average 5.3% of their frequencies. Four-phonon collisions make 14% of the scattering of those that carry the heat.", "Half of the heat is carried by phonons below 41 cm⁻¹, and nine tenths below 82, in a spectrum that reaches 183 and whose widest gap runs from 149 to 173. Half is carried by free paths of over 6.9 nm, in modes that hold 2.3% of the heat capacity. Half is carried by phonons that are faster than 1.8 km/s, and half by those that live longer than 3.9 ps. These medians follow whichever modes still carry the heat, so more scattering can raise them.", "By frequency, in steps of 20 cm⁻¹ from zero, the shares of the heat are 21, 27, 27, 13, 6 and 4%, with 2% above 120. By branch, counted from the lowest at each wavevector, the first 6 carry 20, 21, 25, 6, 5 and 4%, and the other 12 together 18%.", "These are the 8 modes with the largest shares of the heat on this mesh of 2,178 wavevectors, each with its number of equivalent wavevectors, its frequency, speed and lifetime, and their joint share: branch 3 at q = (1/11, 0, 0), ×4, 15 cm⁻¹, 3.4 km/s, 58 ps, 5.1%; branch 1 at q = (1/11, 0, 1/9), ×8, 12 cm⁻¹, 1.9 km/s, 72 ps, 3.3%; branch 3 at q = (0, 0, 1/9), ×2, 14 cm⁻¹, 3.1 km/s, 66 ps, 2.6%; branch 3 at q = (1/11, 1/11, 0), ×4, 25 cm⁻¹, 4.0 km/s, 19 ps, 2.0%; branch 2 at q = (1/11, 0, 0), ×4, 12 cm⁻¹, 2.7 km/s, 34 ps, 2.0%; branch 3 at q = (1/11, 1/11, 1/9), ×8, 28 cm⁻¹, 3.7 km/s, 8.7 ps, 1.4%; branch 3 at q = (1/11, 0, 1/9), ×8, 21 cm⁻¹, 3.3 km/s, 9.3 ps, 1.4%; branch 3 at q = (2/11, 1/11, 1/9), ×16, 39 cm⁻¹, 3.5 km/s, 5.2 ps, 1.3%. The modes nearest Γ also stand for the longer waves that the mesh misses, so their shares, and those of the lowest frequencies, depend on the mesh.", "It would be 15% higher without four-phonon scattering, the same with one isotope of each element, and the same by relaxation times, which treat every collision as resisting the flow. Tunnelling between modes gives 12% of it, or 0.12 W/(m K), which is left out of the shares of the heat above. Our own correction for the longest sound waves, which phono3py's mesh samples poorly, gives 8% of the conductivity. In grains of 100 nm, whose walls scatter every phonon, it is 0.84 W/(m K), or 84% as much. That includes 0.12 W/(m K) of tunnelling, which was calculated again with the walls' scattering added to the modes' widths. Of the heat in those grains, tunnelling aside, half is carried below 47 cm⁻¹ and nine tenths below 87, and the lowest three branches carry 60%. With tunnelling, the conductivity within such a grain is 0.89 W/(m K) along a, 0.89 along b and 0.75 along c. Tunnelling isn't calculated again for the mean values without four-phonon scattering and with one isotope of each element, but is held at 0.12 W/(m K).", "By the fitted force constants, the lowest optical mode at Γ is 36 cm⁻¹, moving the atoms mostly perpendicular to c, with 85% of its kinetic energy on Te and 15% on Sr; and the lowest mode of the waves that double the cell, at q = (1/2, 1/2, 0), is 39 cm⁻¹, moving the atoms mostly perpendicular to c, with 100% of its kinetic energy on Te. Under 40 cm⁻¹ the fit can be off by tens of cm⁻¹, and can hide a weak instability. A mode can be low because its atoms are heavy, so these shares needn't show which atom is held most loosely.", "At 600 K its phonons are strongly damped. Heat then also shifts their frequencies, which is left out, and can change the value by a third or more.", "A separate calculation of its harmonic spectrum, by frozen waves, found no imaginary mode at its own wavevectors."]}, "run_times": {"this_property": ["Drawing of randomly displaced supercells: 1 s on 4 vCPUs (AMD EPYC).", "r²SCAN+rVV10 single point, 68 runs: from 8 s (30 atoms, 2×2×2 k-mesh) to 25 s (30 atoms, 12 k-points) on 16 vCPUs, summing to 12 min.", "r²SCAN+rVV10 single point, 44 runs: from 13 s (18 atoms, 12 k-points) to 27 s (24 atoms, 9 k-points) on 4 vCPUs (AMD EPYC), summing to 14 min.", "r²SCAN DFPT permittivity and Born charges with their ground state (6 atoms, 72 k-points, 7×7×7 k-mesh for the density and further k-points of its own for the field's response): 72 s on 4 vCPUs (AMD EPYC).", "phono3py and FourPhonon, phonon Boltzmann transport with three-phonon scattering and randomly sampled four-phonon processes, after a fit of force constants to given forces (6 atoms, 2,178 three-phonon q-points): 4.0 min on 16 vCPUs (AMD EPYC).", "Together these used 5.4 vCPU-hours."]}}